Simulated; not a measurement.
{"formula": "Cs2WI2Cl4", "space_group": "I4/mmm", "property": "effective masses", "method": {"name": "r²SCAN+U+rVV10 without spin–orbit coupling or phonons, as the bare bands' conductivity masses, averaged over each edge's carriers at 300 K", "program": "The DFT code and BoltzTraP2 26.3.1"}, "notes": ["A carrier's mass is the harmonic mean over directions.", "The distance to the next band is the least at one k-point, among the states within 0.1 eV of the edge.", "Spin–orbit coupling on its heavy atoms can change the masses markedly.", "Spin–orbit coupling splits a degenerate valence top, and can make the holes' density-of-states mass lighter.", "The moments are held in their order, which a real crystal may have lost at 300 K. Another order, even of nearly the same energy, can halve or double a heavy mass.", "Values are capped at 50 mₑ. A heavier mass is only rough, and the interpolation's noise can make it far too light.", "These masses can depend strongly on the U, and with the same U two codes differed by a quarter in one of our tests. Real carriers in such a crystal may hop as small polarons, which are left out.", "The remaining notes are on the crystal's structure and ground state.", "The magnetic orders were compared without spin–orbit coupling, which is strong on W, and can change which is lowest.", "r²SCAN+U+rVV10 can choose the wrong magnetic order, or give one to a crystal that really has none."], "caution": "Some of these results are doubtful; see the notes after them.", "values": {"electron_mass_mₑ": 4.7, "electron_masses_by_direction_mₑ": {"in the ab plane": 3.1, "along c": "over 50"}, "electron_density_of_states_mass_mₑ": 4.9, "effective_density_of_conduction_states_at_300_K_per_cm3": 2.7e+20, "distance_to_the_next_conduction_band_of_its_spin_eV": 0.94, "hole_mass_mₑ": 2.9, "hole_masses_by_direction_mₑ": {"in the ab plane": 2.4, "along c": 4.3}, "hole_density_of_states_mass_mₑ": 3.7, "effective_density_of_valence_states_at_300_K_per_cm3": 1.8e+20, "distance_to_the_next_valence_band_of_its_spin_eV": 0.0}, "structure": {"cell": {"a": 7.743, "c": 10.287}, "sites": [["Cs", "4d", 0, 0.5, 0.25], ["W", "2a", 0, 0, 0], ["I", "4e", 0, 0, 0.2725], ["Cl", "8h", 0.218, 0.218, 0]], "relaxed_in": "r²SCAN+U+rVV10 (U = 3 eV on W)", "starting_structure": "a calculated one from the Alexandria database"}, "ground_state": {"method": "r²SCAN+U+rVV10", "program": "dft", "energy_above_hull_meV_per_atom": 11, "magnetic_order": "antiferromagnetic"}, "notes_on_the_results": {"notes": ["Electrons: 3.14 mₑ in the ab plane and 8400 along c, with a harmonic mean of 4.71. Their density-of-states mass, with all bands and valleys, is 4.85 mₑ. At the edge's own wavevector, the next band of its spin lies 0.95 eV higher. Among the states within 0.1 eV of the edge, that vertical distance falls to about 0.94 eV.", "Two bands of one spin meet at the valence top, to within 5 meV.", "The magnetic cell is twice as large as the crystal's primitive cell. That folds the bands, so the next band can be the same one, brought from another wavevector.", "The remaining notes are on the crystal's structure and ground state.", "The gap in r²SCAN+U+rVV10 may be too narrow, but a U on Mo or W can also open a gap in a crystal that is really a metal."], "on_the_method": {"known_error": "We have no test on magnets or on bands as narrow as its electrons', whose masses depend strongly on the functional and the U, and whose real carriers often hop as small polarons."}}, "run_times": {"this_property": ["r²SCAN+U+rVV10 single point with band energies, 5 runs (18 atoms, 64 k-points, spin-polarised): from 17 s (bands at 57 k-points) to 2.0 min (bands at 320 k-points) on 16 vCPUs, summing to 4.8 min.", "BoltzTraP2, band interpolation and Boltzmann transport (18 atoms, 16 bands, 147 irreducible k-points): 4 s on 4 vCPUs (Intel Xeon).", "Together these used 77 vCPU-minutes."]}}